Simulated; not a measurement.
{"formula": "Rb12PuO7", "space_group": "R-3", "property": "band gap", "method": {"name": "HSE06, without phonons or spin–orbit coupling", "program": "dft", "known_error": "In our tests HSE06 left no gap in two magnets that are measured to have one of about 1 eV or more."}, "notes": ["The calculation keeps the crystal's symmetry, so it could miss a gap that needs orbitals or charges to order, or atoms to pair.", "The remaining notes are on the crystal's structure and ground state.", "A partly filled 5f shell has several states in r²SCAN, and a calculation can end in one that is up to 0.1 eV per atom above the lowest, with another gap and another ranking of the magnetic orders. In our tests, r²SCAN's volumes for metals with moments on plutonium ran from 6% too small to 10% too large.", "The ground state's moments on plutonium are the spins alone, without the orbital moments that spin–orbit coupling brings. The real moments on plutonium, and their order, may be quite different, and in many such metals they vanish.", "DFT can miss strong correlation in the 5f bands of plutonium, so the real states at the Fermi level may be quite different.", "Without a U, r²SCAN+rVV10 can turn an insulating oxide or halide with moments into a metal.", "r²SCAN+rVV10 can give a metal moments that are too large, or that the real one lacks, and can choose the wrong order."], "caution": "Some of these results are doubtful; see the notes after them.", "structure": {"cell": {"a": 16.551, "c": 9.977}, "sites": [["Rb", "18f", 0.0414, 0.1397, 0.3242], ["Rb", "18f", 0.0683, 0.8148, 0.0096], ["Pu", "3a", 0, 0, 0], ["O", "3b", 0, 0, 0.5], ["O", "18f", 0.0348, 0.1165, 0.8809]], "relaxed_in": "r²SCAN+rVV10", "starting_structure": "a guess, made by putting other elements into another crystal's structure, and relaxing or resizing it with learned potentials"}, "values": {"band_gap_eV": 0.0}, "ground_state": {"method": "r²SCAN+rVV10", "program": "dft", "energy_above_hull_meV_per_atom": 23, "band_gap_eV": 0.0, "band_gap_with_spin_orbit_eV": 0.0, "magnetic_order": "ferromagnetic", "kind_of_order_is_decided_in_this_method": false}, "notes_on_the_results": {"notes": ["The valence and conduction bands overlap, by at least 0.43 eV.", "Neither spin has a gap at the Fermi level in HSE06.", "The moments change markedly in HSE06: one on Pu is 2.21 μB, against 0.01 μB in r²SCAN+rVV10.", "The remaining notes are on the crystal's structure and ground state.", "The magnetic order is undecided, since the states that were compared may fill their orbitals differently.", "In its magnetic order, a distortion strains the crystal by up to 0.8% and shifts atoms by up to 0.05 Å, which is averaged out in the structure that is given.", "Spin–orbit coupling takes the ground state's largest spin moment from 2.12 to 0.09 μB."]}, "run_times": {"this_property": ["HSE06 single point with band energies, 3 runs (40 atoms, 4 k-points, bands at 8 k-points, spin-polarised): 92 min to 2.0 h each on 32 vCPUs (Intel Xeon), summing to 5.3 h.", "PBEsol+U single point, 5 runs (40 atoms, 4 k-points, spin-polarised): 54 s to 11 min each on 16 vCPUs (Intel Xeon), summing to 21 min.", "PBEsol+U search for the lowest filling of the orbitals (40 atoms, 4 k-points, spin-polarised, light settings): 11 min on 16 vCPUs (Intel Xeon).", "HSE06 single point, with its SCF unconverged (40 atoms, 4 k-points, spin-polarised): 4.4 min on 32 vCPUs (Intel Xeon).", "HSE06 single point (40 atoms, 4 k-points, spin-polarised): 1.9 h on 32 vCPUs (Intel Xeon).", "PBEsol+U single point, with its SCF unconverged (40 atoms, 4 k-points, spin-polarised): 2.4 min on 16 vCPUs (Intel Xeon).", "Together these used 240 vCPU-hours."]}}